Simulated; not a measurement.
{"formula": "Ca2NiF6", "space_group": "P4_2/mnm", "property": "magnetic ground state among collinear orders", "method": {"name": "r²SCAN+U (U = 2.4 eV on Ni)", "program": "dft", "known_error": "On oxides and halides with a U in our tests, it told rightly whether a magnet has a net moment or is an antiferromagnet in 158 of 184, missed measured ordered moments by 0.3 μB on average, and gave an order to 10 of 11 that really have none. Its competing phases and elements may have used one too. Put on one zero, their energies agreed within 0.13 meV per atom in nine of ten, but about one magnetic run in fifty ended in another state."}, "notes": ["The moments are spins alone, and a site's is that within a sphere whose radius is about 0.4 of its atom's shortest bond.", "In our tests on five chlorides and bromides, the gap in r²SCAN with a U was up to 1.5 eV too narrow. We have tested no fluoride, whose gap may be several eV too narrow."], "caution": "Some of these results are doubtful; see the notes after them.", "values": {"magnetic_order": "ferromagnetic", "kind_of_order_is_decided_in_this_method": false, "net_moment_μB_per_formula_unit": 2.0, "magnetisation_T": 0.18, "site_moments_μB": {"Ni": 1.77}, "list_of_orders": [{"order": "spins opposed in half of the Ni–Ni pairs at 5.01 Å and half at 6.18 Å", "energy_meV_per_magnetic_atom": -0.1}, {"order": "parallel spins", "energy_meV_per_magnetic_atom": 0}, {"order": "spins opposed in none of the Ni–Ni pairs at 5.01 Å and half at 6.18 Å", "energy_meV_per_magnetic_atom": 0.0}, {"order": "spins opposed in none of the Ni–Ni pairs at 5.01 Å and all at 6.18 Å", "energy_meV_per_magnetic_atom": 0.0}, {"order": "spins opposed in all of the Ni–Ni pairs at 5.01 Å and half at 6.18 Å", "energy_meV_per_magnetic_atom": 0.0}]}, "structure": {"cell": {"a": 5.008, "c": 10.138}, "sites": [["Ca", "4e", 0, 0, 0.334], ["Ni", "2a", 0, 0, 0], ["F", "4f", 0.2859, 0.2859, 0], ["F", "8j", 0.3141, 0.3141, 0.3476]], "relaxed_in": "r²SCAN+U (U = 2.4 eV on Ni)", "starting_structure": "a calculated one from the Alexandria database"}, "ground_state": {"method": "r²SCAN+U", "program": "dft", "energy_above_hull_meV_per_atom": 71}, "notes_on_the_results": {"notes": ["By their coarse meshes of k-points, the list's energies can be several meV off.", "The lowest orders that were compared lie within 1 meV per magnetic atom of each other, so in this method the crystal would order only below about 10 K, if at all, unless other pairs of spins couple more strongly.", "The magnetic order is undecided, since the lowest states are too close to rank with confidence. One of them has opposed spins and no net moment, and the values are for another.", "No state is clearly lower than this one, of those found from six collinear starts. The list's distances and energies, per Ni, are from rougher runs with fewer k-points, on the structure relaxed from parallel spins. With the full k-points, and relaxed only where that promised a gain, the best other state lies 0.1 meV per Ni lower. That is so slight that parallel spins are shown by convention. The gap depends on the order: in r²SCAN+U and on the same k-points, another state, with opposed spins and no net moment, has a gap that is 0.07 eV wider. The list leaves out the state without moments, which lies at +2997."]}}